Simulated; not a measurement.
{"series": "The hops that limit the travel of guests with a vacancy of P in zinc-blende InP, at the charge +2", "what_changes": "the guest", "about": "These values are gathered from the members' own records, and the series may have further members that aren't given here. A pair of members is compared in the methods that have both. The methods disagree on it if two put it in opposite orders, each by more than any stated margin, and it's otherwise too close to tell if one is within that margin. Signs are counted likewise. A percentage is null where the mean size is within the margin. Agreement between methods doesn't show that they're right.", "quantities": [{"quantity": "the migration volume, in Å³", "methods_and_checks": ["Plane-wave PAW DFT, from supercells' stresses, with each method on its own lattice. This kind missed its check against measurements. The main methods missed five measured migration volumes, all small, by 93% of their mean size on average. Only one was in a host with a gap, germanium, where r²SCAN has the right sign but over twice the size. No saddle's anisotropy was checked. A migration volume can depend on the supercell's size, mostly in oxides and Ge. In r²SCAN a larger supercell changed 13 of 77 migration volumes by over 10% and 0.5 Å³, with a median of 19% among those. Ten of them were among the 32 in oxides, and two among the five in Ge."], "members": [{"member": "S on a site of P paired with a vacancy of P", "note": "The atom that moves most is P. The guest and the vacancy have formal charges of one sign, so the pair may not stay together. In the search this pair lay above its separated parts at every Fermi level, so it isn't bound, and would last only while they can't move.", "r²SCAN": 7.7, "HSE06": 7.4, "PBEsol": 6.8}, {"member": "Se on a site of P paired with a vacancy of P", "note": "The atom that moves most is P. The guest and the vacancy have formal charges of one sign, so the pair may not stay together. In the search this pair lay above its separated parts at every Fermi level, so it isn't bound, and would last only while they can't move.", "r²SCAN": 8.9, "HSE06": 8.6, "PBEsol": 8.2}], "agreement": {"margin": 0.7, "all methods": {"on_each_member's_sign": {"agree": 2, "disagree": 0}, "on_each_pair's_order": {"agree": 1, "disagree": 0}}, "HSE06 against r²SCAN": {"on_each_member's_sign": {"agree": 2, "disagree": 0}, "on_each_pair's_order": {"agree": 1, "disagree": 0}, "mean_difference": -0.3, "mean_absolute_difference_as_percent_of_the_mean_size": 3.6, "mean_absolute_difference_in_changes_between_members_as_percent_of_their_mean_size": 0.0}, "PBEsol against r²SCAN": {"on_each_member's_sign": {"agree": 2, "disagree": 0}, "on_each_pair's_order": {"agree": 1, "disagree": 0}, "mean_difference": -0.8, "mean_absolute_difference_as_percent_of_the_mean_size": 9.6, "mean_absolute_difference_in_changes_between_members_as_percent_of_their_mean_size": 16.7}}}]}